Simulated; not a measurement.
{"title": "HF splitting its H–F bond, from starts over Zn and O, on amorphous InGaZnO₄ with 6.9 OH per nm²", "sort": "an etchant's dissociation", "process": "chemical etching, by neutral molecules or atoms in a vacuum, with no ions, light or solvent", "equation": "the surface + HF(g) → F (on 1 In) + H (on 1 O)", "notation": "A star marks an atom that is bound to the rest of the solid, a dot a dangling bond, and (g) one molecule or atom in the gas.", "surface": "amorphous InGaZnO₄ with 6.9 OH per nm².", "molecules": ["HF, hydrogen fluoride"], "series": [{"series": "A molecule parts over two of the surface's atoms (the proton's relay: none; the surface: amorphous InGaZnO₄ with 6.9 OH per nm²; the atoms to which its halves are drawn: Zn and O)", "what_changes": "the etchant", "here": "HF"}, {"series": "A molecule parts over two of the surface's atoms (the etchant: HF; the proton's relay: none; the atoms to which its halves are drawn: a cation and O)", "what_changes": "the surface and its site", "here": "amorphous InGaZnO₄ with 6.9 OH per nm²; Zn and O"}], "method": {"slab": "The slab was cut from a glass that the learned potential PET-MAD-S 1.6 quenched from the melt, and that r²SCAN+rVV10 relaxed to zero stress. Its lower part is held, and carries three split water molecules. That potential placed the water, and annealed the slab, and r²SCAN+rVV10 then chose among several forms. For this record DFT relaxed all but the 49 held atoms of the slab's 105 (Ga₁₂In₁₂Zn₁₂H₁₄O₅₅), in a periodic cell of 10.83 by 10.76 Å at 88° (1.16 nm²) that is 25 Å high.", "dft": "Plane-wave PAW DFT in our DFT code, with a cutoff of 570 eV (around which the plane waves fade out), the Γ point alone, Gaussian smearing of 0.01 eV and a dipole correction. Each gas is one molecule in a box, at the same cutoff. Structures were converged on r²SCAN+rVV10's own forces, to 0.03 eV/Å unless a doubt says otherwise, by our optimiser, in which a learned potential only chooses the next point. Each energy is then a single point with a search for lower electronic states, magnetic ones included. The values in HSE06-D3(BJ), rev-vdW-DF2, RPBE and ωB97M-V are such single points on r²SCAN+rVV10's structures, and not those methods' own minima or saddles. RPBE has no dispersion term, so can put a state that dispersion binds, as it does a large adsorbed molecule, far too high. VASP 6.6.1 repeated r²SCAN+rVV10's single points, with its own PAW datasets and a cutoff of 600 eV.", "search": "Paths were searched with the potential PET-MAD (PET-MAD-S 1.6, learned from r²SCAN without spin), with D3(BJ) added. From 8 choices of reacting atoms it relaxed 179 poses with the bonds half made, tried to climb from 27 of them to saddles, and drove the bonds from 16 other starts, and found 28 paths, repeats included. The choices were of these sorts: over two bonded atoms; over two atoms that aren't bonded. 7 of the lowest paths were then tried in DFT. The record gives one that runs downhill from the gas if there is one, and otherwise the lowest, preferring those without side reactions. Each saddle has a negative curvature in DFT, and was followed down on both sides. A lower path, or another reaction altogether, may exist. Any barrier between the gas and the path's start wasn't searched for in DFT. Beside those counts, a second search from 40 new starts, with another learned potential, offered DFT two further paths. The path that is given came from it. DFT also relaxed an adsorbed form that an earlier search had met on this surface, for this step or another. That gave the adsorbed complex. DFT also relaxed another form of the surface before the step, which was built with the same rearrangement as in one of the step's products.", "zero_point_terms": "They are harmonic, from the vibrations of 12 atoms at and around the reacting bonds, with all the others held.", "warnings": "The optimiser's points go through the program's interface for dynamics, which can warn of a trajectory's energy whenever the search jumps to an unrelated structure. A real change of electronic state at a given structure shows against its single point, and is then listed as a doubt."}, "known_errors": ["This sort of step hasn't been checked against measurements. Where 17 saddles from the same search were set against experiments, mostly for small molecules on silicon and metals, r²SCAN+rVV10's energy from the gas was off by 0.38 eV on average (70% of their mean size), and too low in 16.", "In a random 44 steps with a whole barrier, a harder search from another seed moved that by a mean 0.04 eV (3%), and lowered no highest saddle by over 0.05 eV, but in two it found only a barrier 0.3 or 0.5 eV (5 or 48%) higher. Of eight with a partial or stray path, it lowered one by 1.05 eV (75% of those barriers' mean). Of 11 with no barrier, it gave a saddle in one. ", "Energies are electronic ones, extrapolated to no smearing, with no zero-point, thermal or entropy terms and no spin–orbit coupling. They hold for this slab and coverage, and the slab's size wasn't varied for this case."], "doubts": ["This is one patch of 1.2 nm² of one glass, whose sites differ from each other and from other patches'."], "reacting_bonds": {"mechanism_searched": "The molecule's F is drawn towards Zn, but may end elsewhere. Its H is drawn towards O, but may end elsewhere.", "site_and_mechanism": "over two bonded atoms", "bonds_to_break": ["F106–H107"], "pairs_that_the_search_drew_together": ["Zn62–F106", "O74–H107"]}, "outcome": "One saddle was found on the path. The lowest product found is F (on 1 Zn) + H (on 1 O).", "values": [{"quantity": "barrier"}, {"quantity": "saddle's energy from the gas"}, {"quantity": "reverse barrier"}, {"quantity": "adsorption energy", "definition": "The energy of the adsorbed complex less that of the reactants apart. It's negative where the gas binds, before it reacts. Only places near the reacting sites were searched.", "eV": {"r²SCAN+rVV10": -0.97, "HSE06-D3(BJ)": -0.94, "rev-vdW-DF2": -0.93, "ωB97M-V": -0.83, "r²SCAN+rVV10 in VASP": -0.98}, "zero_point_term_to_add_eV": {"r²SCAN+rVV10": 0.05}}, {"quantity": "reaction energy"}, {"quantity": "reaction energy to the lowest product found"}, {"quantity": "reaction energy, from a lower form of the surface"}], "states": {"about": "All of these are r²SCAN+rVV10's, unless a key names another method. An atom's number is its place in the cell, and a bonded neighbour is any atom within about 1.3 times the sum of the covalent radii, which at a saddle can be a mere contact. Energies count from the surface before the step, with any arriving gas far away. An imaginary wavenumber is from DFT's curvature along a direction that the optimiser's model gave, so its size is a lower limit. Stiff vibrations are the harmonic ones above 1300 cm⁻¹, of the atoms around the reacting bonds alone. A slab's gap and edges are those of the whole thin slab at its k-points, surface states and underside included, so they aren't the material's own. Where a molecule has no bound empty level, its LUMO is a state of its box. The dipole is the whole cell's, and is positive where its positive end is on top.", "in_order": [{"state": "the surface before the step", "is": "a minimum", "stiff_vibrations_per_cm": [3837, 3840], "bonded_neighbours_Å": {"Zn62": "O74 1.89, O71 1.94, O94 1.96, O80 2.12", "O74": "Ga70 1.88, Zn62 1.89, In64 2.24"}, "bader_charges_e": {"Zn62": 1.31, "O74": -1.3}, "gap_eV": {"r²SCAN+rVV10": 1.91, "HSE06-D3(BJ)": 3.06}, "band_edges_from_the_vacuum_eV": {"r²SCAN+rVV10": {"highest_filled": -5.87, "lowest_empty": -3.96}, "HSE06-D3(BJ)": {"highest_filled": -6.7, "lowest_empty": -3.64}}, "dipole_e_Å": -0.32}, {"state": "the arriving gas", "is": "a molecule of HF", "lengths_Å": {"F106–H107": 0.92}, "stiff_vibrations_per_cm": [4095], "bonded_neighbours_Å": {"F106": "H107 0.92", "H107": "F106 0.92"}, "bader_charges_e": {"F106": -0.72, "H107": 0.72}, "homo_lumo_gap_eV": {"r²SCAN+rVV10": 9.73, "HSE06-D3(BJ)": 10.74}}, {"state": "the adsorbed complex", "is": "a minimum off the path, the lowest that was found with the gas whole, which may lie at another site", "energy_eV": -0.97, "lengths_Å": {"F106–H107": 1.07, "H107–O100": 1.3, "F106–H99": 1.78}, "stiff_vibrations_per_cm": [1326, 1579, 3827, 3843], "bonded_neighbours_Å": {"H99": "O61 0.98", "O100": "H101 0.97, In63 2.09", "F106": "H107 1.07", "H107": "F106 1.07"}, "bader_charges_e": {"H99": 0.64, "O100": -1.24, "F106": -0.8, "H107": 0.7, "sum over the atoms from the gas": -0.1}, "gap_eV": {"r²SCAN+rVV10": 2.21, "HSE06-D3(BJ)": 3.34}, "dipole_e_Å": -0.71, "other_bonds_since_the_reactants": "Zn75–O100 parted"}, {"state": "the path's start", "is": "a minimum", "energy_eV": -0.68, "lengths_Å": {"F106–H107": 1.0, "Zn62–F106": 3.22, "O74–H107": 1.46}}, {"state": "the saddle", "is": "a saddle", "lengths_Å": {"F106–H107": 1.02, "Zn62–F106": 3.19, "O74–H107": 1.39}, "imaginary_wavenumber_per_cm": 55, "stiff_vibrations_per_cm": [2229, 3773, 3857], "bonded_neighbours_Å": {"Zn62": "O74 1.92, O71 1.92, O94 1.94, O80 2.09", "O74": "Ga70 1.88, Zn62 1.92, In64 2.31", "F106": "H107 1.02", "H107": "F106 1.02"}, "bader_charges_e": {"Zn62": 1.31, "O74": -1.32, "F106": -0.79, "H107": 0.7, "sum over the atoms from the gas": -0.1}, "gap_eV": {"r²SCAN+rVV10": 1.91, "HSE06-D3(BJ)": 3.06}, "dipole_e_Å": -0.58}, {"state": "the path's end", "is": "a minimum", "energy_eV": -0.89, "lengths_Å": {"F106–H107": 1.34, "Zn62–F106": 3.3, "O74–H107": 1.05}, "stiff_vibrations_per_cm": [2302, 3817, 3857], "bonded_neighbours_Å": {"Zn62": "O71 1.91, O94 1.93, O74 1.94, O80 2.08", "O74": "H107 1.05, Ga70 1.91, Zn62 1.94, In64 2.36", "F106": "In63 2.13", "H107": "O74 1.05"}, "bader_charges_e": {"Zn62": 1.32, "O74": -1.33, "F106": -0.78, "sum over the atoms from the gas": -0.11}, "gap_eV": {"r²SCAN+rVV10": 1.81, "HSE06-D3(BJ)": 2.98}, "dipole_e_Å": -0.61, "other_bonds_since_the_reactants": "In63–F106 formed"}]}, "structures": {"about": "Positions in Å of the reacting groups and the atoms that hold them, with the vacuum along +z. The minima and saddles are r²SCAN+rVV10's. The slab is periodic in its plane, so two bonded atoms may be printed a cell apart.", "the path's start": "Zn62 9.16 0.24 15.70; In63 12.47 2.60 16.11; In64 10.76 2.20 13.47; Ga70 8.35 3.37 14.96; O71 7.35 0.01 15.07; O74 9.62 2.08 15.48; O80 10.48 -1.14 14.82; O94 9.64 -0.74 17.31; F106 9.87 2.48 17.89; H107 9.76 2.34 16.92", "the saddle": "Zn62 9.14 0.21 15.70; In63 12.49 2.59 16.14; In64 10.76 2.20 13.48; Ga70 8.34 3.38 14.96; O71 7.33 0.00 15.08; O74 9.58 2.06 15.47; O80 10.48 -1.14 14.82; O94 9.65 -0.75 17.31; F106 10.18 2.41 17.77; H107 9.88 2.28 16.80", "the path's end": "Zn62 9.08 0.12 15.71; In63 12.56 2.57 16.24; In64 10.77 2.21 13.49; Ga70 8.27 3.45 14.93; O71 7.28 -0.04 15.10; O74 9.42 2.00 15.41; O80 10.48 -1.14 14.82; O94 9.67 -0.79 17.31; F106 10.75 2.45 17.34; H107 9.94 2.24 16.29"}, "run_times": ["search for the step's paths with the learned potential PET-MAD and D3(BJ) (107 atoms): 2,285 s on 16 vCPUs (AMD EPYC).", "starts for a second search with the learned potential PET-MAD and D3(BJ) (107 atoms): 410 s on 8 vCPUs (AMD EPYC).", "searches for saddles and their ends with a learned potential, and not DFT (107 atoms): 149 s on one shared H100.", "single points on a second search's paths with the learned potential PET-MAD and D3(BJ) (107 atoms): 113 s on 4 vCPUs (AMD EPYC).", "r²SCAN+rVV10 relaxation in our DFT code, with the learned potential PET-MAD choosing the steps, 8 runs (105 to 107 atoms): 51 to 271 s each on 16 vCPUs (AMD EPYC, AMD EPYC 9755, Intel Xeon, Intel Xeon 6975P-C).", "r²SCAN+rVV10 single point in our DFT code, with a search for lower electronic states, 11 runs (105 to 107 atoms): 62 to 135 s each on 16 vCPUs (AMD EPYC, AMD EPYC 9755, Intel Xeon 6975P-C).", "r²SCAN+rVV10 relaxation of a molecule in our DFT code, with the learned potential PET-MAD choosing the steps (2 atoms): 11 s on 8 vCPUs (AMD EPYC).", "r²SCAN+rVV10 single point of a molecule in our DFT code, with a search for lower electronic states (2 atoms): 17 s on 8 vCPUs (AMD EPYC).", "r²SCAN+rVV10 search for saddles and their ends in our DFT code, with the learned potential PET-MAD choosing the steps (107 atoms): 2,452 s on 16 vCPUs (Intel Xeon).", "rev-vdW-DF2 single point in our DFT code, with a search for lower electronic states, 3 runs (105 to 107 atoms): 62 to 90 s each on 16 vCPUs (AMD EPYC 9755, Intel Xeon).", "RPBE single point in our DFT code, with a search for lower electronic states, 3 runs (105 to 107 atoms): 35 to 66 s each on 16 vCPUs (AMD EPYC 9755, Intel Xeon).", "HSE06-D3(BJ) single point in our DFT code, with a search for lower electronic states, 2 runs (105 to 107 atoms): 14 to 15 s each on one H100.", "ωB97M-V single point in our DFT code, with a search for lower electronic states, 2 runs (105 to 107 atoms): 23 to 25 s each on one H100.", "rev-vdW-DF2 single point of a molecule in our DFT code, with a search for lower electronic states (2 atoms): 9 s on 8 vCPUs (AMD EPYC).", "RPBE single point of a molecule in our DFT code, with a search for lower electronic states (2 atoms): 6 s on 8 vCPUs (AMD EPYC).", "HSE06-D3(BJ) single point of a molecule in our DFT code, with a search for lower electronic states (2 atoms): 12 s on 8 vCPUs (AMD EPYC).", "ωB97M-V single point of a molecule in our DFT code, with a search for lower electronic states (2 atoms): 30 s on 8 vCPUs (AMD EPYC).", "HSE06-D3(BJ) single point in our DFT code, with a search for lower electronic states (105 atoms): 16 s on one H200.", "ωB97M-V single point in our DFT code, with a search for lower electronic states (105 atoms): 23 s on one H200.", "rev-vdW-DF2 single points on 3 structures in our DFT code, with a search for lower electronic states (107 atoms): 239 s on 16 vCPUs (AMD EPYC 9755).", "RPBE single points on 3 structures in our DFT code, with a search for lower electronic states (107 atoms): 151 s on 16 vCPUs (AMD EPYC 9755).", "HSE06-D3(BJ) single points on 3 structures in our DFT code, with a search for lower electronic states (107 atoms): 79 s on one H100.", "ωB97M-V single points on 3 structures in our DFT code, with a search for lower electronic states (107 atoms): 78 s on one H100.", "r²SCAN+rVV10 force constants by finite differences in our DFT code, 4 runs (105 to 107 atoms): 488 to 662 s each on 16 vCPUs (AMD EPYC, Intel Xeon 6975P-C).", "r²SCAN+rVV10 force constants by finite differences in our DFT code (2 atoms): 25 s on 8 vCPUs (AMD EPYC)."]}